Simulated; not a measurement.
{"subject": "Diffusion of one Au adatom on W(110)", "series": ["Adatoms on W(110), in which the adatom changes", "Au adatoms on metals' bcc (110) faces, in which the substrate's metal changes"], "substrate": "The cell has W₆₄ and one adatom, in 10.95 × 10.95 Å at 109°, and is 22.2 Å high. It was cut from the bcc crystal (a = 3.162 Å in r²SCAN+rVV10), with close-packed rows along x, and its lowest 32 atoms are held. The clean slab was relaxed in each semilocal method, also from one random shake, which found nothing lower by over 0.02 eV. No other reconstruction was tried, whatever the real face does.", "method": {"r²SCAN+rVV10": "Plane-wave PAW in the DFT code, with a cutoff of 450 eV (the middle of a smooth one), 3 × 3 k-points centred on Γ, Gaussian smearing of 0.15 eV extrapolated to zero, and a dipole correction. Sites and saddles were run without spin, unless a test of each found a lower magnetic state. Each site and saddle is converged to 0.03 eV/Å on DFT's own forces, and each saddle's DFT curvature along its path is negative or nearly zero, unless a doubt says otherwise. Forces had an SCF tolerance of 1e-6 eV an atom, which is looser than the default. Each energy had the default, and the program's search for lower electronic states.", "PBEsol": "Converged in the same way at its own lattice constant (-0.2%), with a cutoff of 420 eV. Its points began at r²SCAN+rVV10's, and it had no search of its own for other sites or paths.", "RPBE": "Converged in the same way at its own lattice constant (+1.1%), with a cutoff of 420 eV. Its points began at r²SCAN+rVV10's, and it had no search of its own for other sites or paths.", "search": "The learned potential PET-MAD-S v1.6.0 and then PET-OMat-S v1.0.0, corrected to this case's 8 r²SCAN+rVV10 points, proposed the structures. From 6 unlike places it found 1 site and traced 2 paths between sites, and 4 exchanges with one surface atom, of which DFT followed the lowest if it came within about 0.6 eV of the hops. Every energy here is DFT's, but which sites a saddle joins, and the stability of each point in other directions, rest on that corrected potential. An exchange that DFT didn't follow can still end far below the adatom's lowest site.", "left_out": "The energies have no zero-point or thermal part, and no spin–orbit coupling. The cell is neutral, and the surface has no defects but those named."}, "known_errors": ["Against 87 measured barriers on flat faces, mostly of metals, r²SCAN+rVV10's median error is 26% (0.08 eV), more often too high than too low, which misses our mark of 20%. Between cases that share an adatom or a substrate and differ by over 0.1 eV, it has the right order in 169 of 186 pairs, with a mean error of 47% of the mean difference. The measurements have errors too, and those of different laboratories sometimes differ severalfold. On the 67 that all three have, the median errors are 25% in r²SCAN+rVV10, 26% in PBEsol and 19% in RPBE.", "Against 26 measured adsorption energies of metal atoms, nearly all on metals, r²SCAN+rVV10's median error is 26% (0.53 eV; always guessing the measured median gives 15%), and it binds too strongly in 21. That misses our mark of 10%.", "A harder search from other starts, begun on another potential, was made for 24 random cases of this sort. It changed none of 31 barriers by over 0.03 eV, and 2 more had a value in only one of the searches. Rearranged structures are only met by chance, and it met one over 0.1 eV below the usual search's lowest in 1 of those cases. In one its lowest site was 1.6 eV (20%) higher.", "In 15 random cases on flat metals, two more layers with a finer k-mesh and more vacuum changed barriers by a mean of 0.01 eV (2% of their mean size) and at most 0.03 eV, and adsorption energies by a mean of 0.04 eV (1% or less of their mean size) and at most 0.14 eV. In 1 case the larger cell gave no barrier. In one more the two cells' lowest sites were unlike structures, 2.8 eV apart.", "In 11 random cases on flat metals, a wider cell changed barriers by a mean of 0.01 eV (3% of their mean size) and at most 0.07 eV, and adsorption energies by a mean of 0.04 eV (1% of their mean size) and at most 0.11 eV. In one more the two cells' lowest sites were unlike structures, 1.1 eV apart."], "meanings": "An adsorption energy is from the clean slab and the free atom, and is negative where the atom binds. A barrier for hopping is the highest saddle on the lowest route that was found from the adatom's lowest site to a copy of it, less that site's energy. A structure counts as rearranged, and not as a site, if an atom of the slab has left its place, or if the adatom lies over 2 Å below where it would touch the slab from above (by covalent radii).", "energies_eV": {"barrier for hopping, in the easiest direction": {"r²SCAN+rVV10": 0.259, "PBEsol": 0.259, "RPBE": 0.188}, "adsorption energy": {"r²SCAN+rVV10": -4.223, "PBEsol": -4.143, "RPBE": -3.204}}, "agreement_between_methods": ["The barrier for hopping spans 0.071 eV among these 3 methods, or 30% of their mean size.", "The adsorption energy spans 1.019 eV among these 3 methods, or 26% of their mean size.", "They agree on the sign of each energy that more than one of them gives."], "rates_per_second": {"about": "At 25, 100, 250 and 400 °C, for crossing one copy of that saddle from the site that its barrier counts from, by transition-state theory with no tunnelling or recrossing. Every method takes r²SCAN+rVV10's prefactors, which treat the adatom alone, on a held slab, as a quantum harmonic oscillator. The prefactors haven't been checked against measurements, and an error of 0.1 eV in a barrier changes a rate 49-fold at 25 °C and 5.6-fold at 400 °C.", "hopping, in the easiest direction": {"prefactor": "9.0e11, 9.0e11, 9.0e11, 9.0e11 (from vibrations of 1.0, 1.9 and 3.6 THz at the site, and 1.9 and 3.7 THz across the saddle)", "r²SCAN+rVV10": "3.8e7, 2.9e8, 2.9e9, 1.0e10", "PBEsol": "3.8e7, 2.9e8, 2.9e9, 1.0e10", "RPBE": "6.0e8, 2.6e9, 1.4e10, 3.5e10", "fastest_over_slowest": "16, 9.1, 4.8, 3.4"}}, "routes_in_r²SCAN+rVV10": {"barrier for hopping, in the easiest direction": "Routes of this height span the whole plane. On the corrected potential one of them has 2 moves, of 2.2 and 0.8 Å, and advances by (-2.7, 0.0) Å."}, "sites_and_saddles_in_r²SCAN+rVV10": {"lowest site": {"place": "0.4 Å from a threefold site", "nearest_neighbours_A": "2 W at 2.68, 1 W at 2.78", "height_over_the_clean_slab's_outermost_atom_A": 2.1, "most_displaced_atom_of_the_slab": "W, by 0.06 Å", "adatom's_Bader_charge_e": -0.55, "adatom's_Hirshfeld_moment_muB": 0.0, "change_in_the_work_function_eV": -0.23, "atoms_around_the_adatom_A": "Au 0.00 0.00 0.00; W 0.61 1.57 -2.09; W -1.28 -1.10 -2.09; W 1.53 -1.08 -2.06; W -2.15 1.52 -2.07; W -0.32 -3.66 -2.10; W 3.34 1.52 -2.10; W -0.32 0.22 -4.24"}, "saddle of the hop": {"energy_over_the_lowest_site_eV": 0.259, "place": "a short bridge", "nearest_neighbours_A": "2 W at 2.62", "height_over_the_clean_slab's_outermost_atom_A": 2.22, "most_displaced_atom_of_the_slab": "W, by 0.05 Å", "adatom's_Bader_charge_e": -0.5, "adatom's_Hirshfeld_moment_muB": 0.0, "change_in_the_work_function_eV": -0.25, "adatom's_rough_share_of_the_motion_along_the_path": 0.99, "atoms_around_the_adatom_A": "Au 0.00 0.00 0.00; W -1.42 0.01 -2.20; W 1.42 -0.01 -2.20; W -0.45 -2.59 -2.21; W 0.45 2.59 -2.21; W -2.29 2.59 -2.21; W 2.29 -2.59 -2.21"}}, "clean_surface": {"work_function_eV": {"r²SCAN+rVV10": 4.98, "PBEsol": 4.91, "RPBE": 4.67}, "top_layer's_d_band_centre_from_the_Fermi_level_eV": {"r²SCAN+rVV10": {"W": 0.0}}}, "free_atom": {"moment_muB": {"r²SCAN+rVV10": 1.0, "PBEsol": 1.0, "RPBE": 1.0}}, "run_times": ["r²SCAN+rVV10 relaxation of a bulk metal in the DFT code (1 atoms): 9 s on 8 vCPUs (AMD EPYC).", "r²SCAN+rVV10 relaxation of a clean slab (64 atoms): 432 s on 16 vCPUs (AMD EPYC).", "search for sites and paths on the learned potential PET-MAD-S v1.6.0 (65 atoms): 115 s on 8 vCPUs (AMD EPYC).", "r²SCAN+rVV10 single points that steer the search in the DFT code (65 atoms): 194 s on 16 vCPUs (AMD EPYC).", "search for sites and paths on the learned potential PET-OMat-S v1.0.0, corrected to the DFT points so far, 2 runs (65 atoms): 127 to 188 s each on 8 vCPUs (AMD EPYC, Intel Xeon).", "r²SCAN+rVV10 points that settle a minimum, and its search for lower states, in the DFT code (65 atoms): 579 s on 16 vCPUs (AMD EPYC).", "r²SCAN+rVV10 points that settle a saddle, and its search for lower states, in the DFT code (65 atoms): 842 s on 16 vCPUs (Intel Xeon 6975P-C).", "r²SCAN+rVV10 single point of a clean slab, with the search for lower states, in the DFT code (64 atoms): 322 s on 16 vCPUs (AMD EPYC).", "r²SCAN+rVV10 states of a free atom in the DFT code (1 atoms): 21 s on 8 vCPUs (AMD EPYC).", "r²SCAN+rVV10 single points for the adatom's vibrations in the DFT code, 2 runs (65 atoms): 240 to 547 s each on 16 vCPUs (AMD EPYC, Intel Xeon).", "PBEsol relaxation of a bulk metal in the DFT code (1 atoms): 8 s on 8 vCPUs (AMD EPYC).", "PBEsol relaxation of a clean slab, 2 runs (64 atoms): 22 to 196 s each on 16 vCPUs (AMD EPYC).", "PBEsol single point of a clean slab, with the search for lower states, in the DFT code (64 atoms): 198 s on 16 vCPUs (AMD EPYC).", "PBEsol states of a free atom in the DFT code (1 atoms): 10 s on 8 vCPUs (AMD EPYC).", "PBEsol points that settle a minimum, and its search for lower states, in the DFT code (65 atoms): 232 s on 16 vCPUs (AMD EPYC).", "PBEsol points that settle a saddle, and its search for lower states, in the DFT code (65 atoms): 515 s on 16 vCPUs (Intel Xeon).", "RPBE relaxation of a bulk metal in the DFT code (1 atoms): 7 s on 8 vCPUs (AMD EPYC).", "RPBE relaxation of a clean slab, 2 runs (64 atoms): 18 to 209 s each on 16 vCPUs (AMD EPYC).", "RPBE single point of a clean slab, with the search for lower states, in the DFT code (64 atoms): 231 s on 16 vCPUs (AMD EPYC).", "RPBE states of a free atom in the DFT code (1 atoms): 9 s on 8 vCPUs (AMD EPYC).", "RPBE points that settle a minimum, and its search for lower states, in the DFT code (65 atoms): 447 s on 16 vCPUs (Intel Xeon).", "RPBE points that settle a saddle, and its search for lower states, in the DFT code (65 atoms): 608 s on 16 vCPUs (Intel Xeon Platinum 8488C)."]}